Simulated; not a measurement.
{"formula": "Co8N", "space_group": "Fm-3m", "property": "magnetic moments under pressure", "method": {"name": "r²SCAN, from cells of slightly less and more volume with the shape and atoms relaxed, at 0 K", "program": "dft", "known_error": "In our tests of r²SCAN on three strongly magnetic metals, the net moment's fall with pressure was within 12% of the measured one in two of them, but three times too small in YFe₂, and in 29 crystals whose d ln m/d ln V was 1 or more, another meta-GGA found no magnetic order in half, and typically differed by a factor of two in the rest."}, "notes": ["The remaining notes are on the crystal's structure and ground state.", "r²SCAN can give a metal moments that are too large, or that the real one lacks, and can choose the wrong order.", "r²SCAN puts the magnetic metals Cr, Fe and Co too low in energy beside many of their compounds, so this crystal's energy above the hull may be too high."], "values": {"log_moment_slope_with_log_volume": 0.57, "hydrostatic_bulk_modulus_GPa": 226}, "structure": {"cell": {"a": 7.171}, "sites": [["Co", "8c", 0.25, 0.25, 0.25], ["Co", "24e", 0.2617, 0, 0], ["N", "4a", 0, 0, 0]], "relaxed_in": "r²SCAN", "starting_structure": "a calculated one from the Open Quantum Materials Database"}, "ground_state": {"method": "r²SCAN", "program": "dft", "energy_above_hull_meV_per_atom": 86, "magnetic_order": "ferromagnetic"}, "notes_on_the_results": {"notes": ["With 2% less and more volume (steps of 0.02 in ln V), and the shape and atoms relaxed, in the same magnetic order, the pressure changes by +4.81 and −4.22 GPa, which is a bulk modulus of 226 GPa.", "The integral of the spin density's size, which is 1.71 μB per atom, changes by −1.04% when squeezed and by +1.25% when stretched, so d ln m/d ln V is 0.57. The net moment changes by −0.094 and +0.143 μB per formula unit."]}, "run_times": {"this_property": ["r²SCAN relaxation in a fixed cell, 3 runs (9 atoms, 1,024 k-points, spin-polarised, 3 steps): 12 s each on 16 vCPUs (AMD EPYC), summing to 36 s."]}}